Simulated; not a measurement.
{"material": "amorphous SiO₂/largely crystalline HfO₂ with an oxide layer of 75% Al and 25% Ag", "family": "dipole layers between amorphous silica and largely crystalline hafnia", "design": {"dopant": "Al", "codopant": "Ag", "share": 25}, "added_cations_1e14_per_cm2": {"Ag": 1.81, "Al": 5.44}, "method": "Learned potentials made this structure. NEP89 quenched the two films, and PET-MAD relaxed them, and then, with every mass set to 25 u, melted the middle of the stack at 5000 K, held it at 3200 K for 4.5 ps, cooled it to 1400 K in 9 ps and then to 100 K, and relaxed it. r²SCAN at 500 eV (PAW, Γ point, dipole correction) then relaxed it for up to 12 steps, towards 0.12 eV/Å. Atoms tagged 0 stayed where the potentials put them, and those tagged 2 moved as one body. The undoped stacks' and crystalline oxides' values were calculated beforehand in the DFT code, with the same PAW files. A threshold shift is the vacuum step of a blank, which is the same stack with a layer of HfO₂, less this stack's.", "check_against_measurements": "This method missed its check: for six elements, differences between mean shifts were 0.32 V off, where 0.25 was allowed and predicting no change gives 0.44. That supports a large change's direction, and not its size. The other quantities are unchecked. No measured shift was compared for Ag. Measured with Al alone, in other stacks: +40 mV for each 10¹⁴/cm² (Suarez-Segovia et al., IEEE Electron Device Letters), and +0.12 V for 0.56 nm of its oxide (Zheng et al., IEEE Transactions on Electron Devices, 2022).", "limits": "There is no silicon channel, gate metal or fixed charge, and the layer was put at the interface by hand. The potentials have no explicit long-range electrostatics. PET-MAD's energies favour large dipoles more than r²SCAN's do, so it probably exaggerates differences between layers. The slab's free faces can set its gap. The melt's height is fixed by an assumed volume for each oxide, which the added thickness mostly repeats.", "note": "This is one small glass. Its step scatters from glass to glass by 0.6 to 1.2 V, depending on the layer, so only the mean of many is a prediction. A state's shares are as the DFT code divides it among the atoms, and another division would give other shares.", "zero_of_the_shifts": "The blank only adds HfO₂ to HfO₂, which should shift nothing, yet its vacuum step lies 0.26 ± 0.05 V from that of the stack with no layer, for an unknown cause. So the zero of these shifts is unsure by about that much, and those from the blank were mostly more negative than the measured ones.", "threshold_shift_of_all_cells_V": {"mean": -0.353, "standard_error": 0.078, "cells": 125, "mean_from_the_stack_with_no_layer": -0.095}, "r2SCAN": {"vacuum_step_hafnia_less_silica_eV": -2.395, "slab_gap_eV": 3.311, "highest_filled_state_shares": {"O": 0.51, "Si": 0.01, "Hf": 0.02, "Ag": 0.45, "Al": 0.01}, "lowest_empty_state_shares": {"O": 0.39, "Si": 0.0, "Hf": 0.61, "Ag": 0.0, "Al": 0.0}, "threshold_shift_V": 1.388, "largest_force_left_eV_per_angstrom": 0.079, "dopants": {"Ag": {"effective_coordination_number": 3.0, "oxygen_bond_angstrom": 2.325, "share_of_its_oxygens_on_Si": 0.57, "share_of_its_oxygens_on_Hf": 0.43}, "Al": {"effective_coordination_number": 3.78, "oxygen_bond_angstrom": 1.763, "share_of_its_oxygens_on_Si": 0.6, "share_of_its_oxygens_on_Hf": 0.35}}, "Si_O_Si_bridges": 42, "oxygens_on_one_Si": 12, "O_O_bonds": 0}, "structure_from_the_learned_potentials": {"cell_angstrom": [10.5, 10.5, 29.0], "elements": "O Si O Si O O O O O O Si O Si O O O O Si O Si O O O Si O O Si O O O O Si Si Si O O Si O Si O O O O O O O Si Si Si O Si O Si Si O Si O O O O Si O Si Si O O O O O O Si O O Hf O O Hf Hf Hf Hf O Hf O O Hf O Hf Hf Hf Hf O Hf O O O Hf O O Hf Hf O O O O O O O O O O O Hf Hf O O O O O Hf O Hf Hf O Hf Hf O O O Hf O O O O O O O Hf O O O O O O O O O Ag O Al O O Al O Al Al O Al Ag Al O O O", "tags": "011100111010010010100100011001100000111000110001110100000111101111111011211212222112122221111221122112222122121211212221211211122221121111121211111111111111111111", "positions_angstrom": [[3.092, 1.121, 7.824], [9.856, 7.886, 12.058], [5.043, 6.126, 10.298], [7.88, 10.117, 10.832], [2.183, 6.984, 6.032], [3.866, 6.94, 8.073], [1.727, 2.522, 9.486], [0.004, 7.363, 10.655], [1.938, 1.021, 12.466], [9.058, 6.115, 8.742], [2.897, 0.298, 11.363], [5.565, 9.463, 7.665], [1.804, 0.98, 8.789], [0.303, 4.756, 9.824], [3.583, 2.873, 6.01], [0.832, 9.074, 6.671], [9.899, 1.817, 12.076], [8.568, 6.41, 7.231], [2.033, 10.469, 10.009], [7.041, 9.083, 8.227], [3.903, 4.361, 8.307], [8.885, 9.223, 11.747], [1.005, 6.893, 8.344], [4.42, 4.039, 6.792], [9.868, 6.897, 6.342], [5.375, 7.501, 12.606], [5.674, 1.522, 11.454], [9.535, 0.22, 5.663], [8.294, 2.97, 8.292], [8.095, 1.235, 13.968], [4.131, 1.313, 11.036], [8.001, 0.454, 6.196], [0.483, 0.132, 6.398], [3.167, 1.306, 6.218], [6.786, 10.088, 5.458], [8.024, 4.979, 6.609], [1.646, 3.973, 10.243], [0.251, 2.539, 14.07], [3.135, 5.235, 14.052], [7.524, 7.674, 7.473], [7.779, 2.079, 6.017], [0.487, 0.898, 7.844], [7.271, 9.011, 9.791], [8.479, 3.777, 10.804], [7.997, 10.326, 7.725], [5.934, 3.531, 6.999], [3.774, 6.914, 6.429], [7.958, 2.579, 9.882], [0.915, 2.244, 12.522], [3.478, 9.452, 11.938], [7.532, 3.424, 6.941], [1.957, 6.314, 13.932], [3.947, 5.738, 9.18], [5.308, 9.598, 6.068], [4.627, 8.132, 5.717], [0.841, 7.464, 6.82], [4.285, 0.281, 5.651], [6.349, 2.435, 10.302], [6.504, 0.097, 11.596], [8.442, 0.999, 10.149], [9.144, 2.349, 13.43], [4.343, 5.45, 5.964], [10.492, 6.29, 9.454], [5.195, 6.004, 11.95], [6.547, 5.241, 12.268], [8.603, 3.846, 13.505], [1.488, 3.566, 11.826], [2.694, 5.218, 10.123], [5.761, 2.01, 13.027], [1.712, 0.873, 5.586], [6.455, 1.115, 14.199], [3.958, 5.205, 12.625], [3.753, 3.084, 21.536], [6.638, 8.305, 18.037], [8.934, 6.568, 12.502], [8.954, 8.33, 23.49], [1.519, 8.316, 17.775], [10.25, 3.079, 23.118], [2.339, 8.332, 22.017], [5.002, 3.08, 23.12], [6.474, 10.08, 21.728], [6.389, 1.405, 17.708], [6.163, 7.959, 15.853], [9.003, 6.579, 21.532], [9.038, 10.247, 19.394], [8.953, 1.332, 23.49], [10.25, 6.579, 23.118], [10.252, 10.078, 23.119], [7.587, 1.33, 22.015], [1.345, 4.998, 18.124], [2.664, 8.305, 19.838], [3.908, 3.07, 19.38], [1.195, 8.328, 15.922], [9.002, 10.078, 21.533], [3.704, 8.332, 23.494], [6.51, 4.713, 18.088], [2.674, 6.533, 17.821], [3.704, 4.836, 23.494], [2.338, 4.833, 22.019], [3.968, 6.554, 19.404], [2.318, 3.128, 18.132], [0.895, 4.83, 23.54], [3.704, 1.333, 23.493], [8.954, 4.831, 23.491], [1.225, 6.582, 21.729], [10.256, 4.604, 19.324], [9.004, 3.08, 21.532], [6.147, 8.329, 23.538], [2.712, 10.051, 17.828], [6.476, 3.079, 21.729], [6.2, 1.478, 15.739], [5.002, 10.079, 23.119], [1.427, 1.126, 18.101], [8.139, 8.357, 19.792], [6.146, 1.329, 23.541], [7.82, 6.601, 17.959], [1.225, 3.08, 21.731], [1.225, 10.082, 21.73], [7.588, 4.83, 22.015], [7.793, 1.339, 19.917], [2.337, 1.331, 22.019], [9.101, 6.433, 19.435], [0.198, 9.743, 18.441], [7.587, 8.33, 22.015], [3.988, 10.011, 19.385], [1.217, 1.624, 16.288], [5.099, 1.211, 19.306], [3.753, 10.081, 21.535], [5.001, 6.579, 23.118], [6.474, 6.579, 21.728], [3.754, 6.582, 21.534], [7.777, 4.804, 19.86], [7.696, 10.136, 17.891], [0.896, 8.33, 23.542], [7.782, 2.986, 17.853], [2.636, 1.248, 19.886], [8.981, 3.041, 19.462], [2.588, 3.776, 14.518], [10.253, 1.567, 19.167], [0.896, 1.329, 23.542], [2.578, 4.93, 19.901], [6.146, 4.828, 23.54], [5.275, 8.358, 19.521], [5.222, 9.866, 17.315], [3.597, 8.749, 14.606], [5.711, 10.085, 14.145], [8.91, 4.885, 15.733], [6.735, 5.045, 16.11], [1.71, 7.968, 14.307], [0.208, 6.887, 18.422], [5.214, 3.138, 17.771], [4.96, 9.304, 15.645], [4.152, 5.788, 15.171], [1.282, 3.145, 15.452], [4.593, 8.939, 13.104], [0.438, 8.378, 13.132], [8.21, 4.902, 12.125], [7.442, 7.281, 14.011], [5.522, 6.275, 15.96], [5.074, 4.812, 19.624], [5.302, 6.513, 17.757], [0.497, 4.406, 16.421]]}, "structure_after_r2SCAN": {"cell_angstrom": [10.5, 10.5, 29.0], "elements": "O Si O Si O O O O O O Si O Si O O O O Si O Si O O O Si O O Si O O O O Si Si Si O O Si O Si O O O O O O O Si Si Si O Si O Si Si O Si O O O O Si O Si Si O O O O O O Si O O Hf O O Hf Hf Hf Hf O Hf O O Hf O Hf Hf Hf Hf O Hf O O O Hf O O Hf Hf O O O O O O O O O O O Hf Hf O O O O O Hf O Hf Hf O Hf Hf O O O Hf O O O O O O O Hf O O O O O O O O O Ag O Al O O Al O Al Al O Al Ag Al O O O", "tags": "011100111010010010100100011001100000111000110001110100000111101111111011211212222112122221111221122112222122121211212221211211122221121111121211111111111111111111", "positions_angstrom": [[3.092, 1.121, 7.824], [9.921, 7.838, 12.052], [5.088, 6.076, 10.268], [7.944, 10.068, 10.822], [2.183, 6.984, 6.032], [3.866, 6.94, 8.073], [1.738, 2.509, 9.5], [0.041, 7.345, 10.638], [2.028, 0.983, 12.44], [9.058, 6.115, 8.742], [2.954, 0.238, 11.321], [5.565, 9.463, 7.665], [1.804, 0.98, 8.789], [0.317, 4.745, 9.818], [3.583, 2.873, 6.01], [0.832, 9.074, 6.671], [9.966, 1.718, 12.051], [8.568, 6.41, 7.231], [2.051, 10.445, 9.989], [7.041, 9.083, 8.227], [3.903, 4.361, 8.307], [8.932, 9.164, 11.749], [1.005, 6.893, 8.344], [4.42, 4.039, 6.792], [9.868, 6.897, 6.342], [5.417, 7.404, 12.588], [5.729, 1.463, 11.439], [9.535, 0.22, 5.663], [8.294, 2.97, 8.292], [8.142, 1.156, 13.932], [4.203, 1.224, 10.984], [8.001, 0.454, 6.196], [0.483, 0.132, 6.398], [3.167, 1.306, 6.218], [6.786, 10.088, 5.458], [8.024, 4.979, 6.609], [1.656, 3.964, 10.248], [0.306, 2.433, 14.052], [3.232, 5.112, 13.98], [7.524, 7.674, 7.473], [7.779, 2.079, 6.017], [0.487, 0.898, 7.844], [7.297, 8.983, 9.788], [8.58, 3.683, 10.81], [7.997, 10.326, 7.725], [5.934, 3.531, 6.999], [3.774, 6.914, 6.429], [8.012, 2.527, 9.867], [0.974, 2.175, 12.491], [3.515, 9.381, 11.898], [7.532, 3.424, 6.941], [2.074, 6.211, 13.821], [3.947, 5.738, 9.18], [5.308, 9.598, 6.068], [4.627, 8.132, 5.717], [0.841, 7.464, 6.82], [4.285, 0.281, 5.651], [6.41, 2.391, 10.311], [6.587, 0.061, 11.611], [8.5, 0.945, 10.126], [9.208, 2.259, 13.397], [4.343, 5.45, 5.964], [10.499, 6.274, 9.44], [5.283, 5.917, 11.905], [6.661, 5.198, 12.203], [8.677, 3.76, 13.483], [1.49, 3.536, 11.828], [2.708, 5.211, 10.14], [5.777, 1.934, 13.023], [1.712, 0.873, 5.586], [6.502, 1.007, 14.148], [4.088, 5.052, 12.581], [3.861, 2.909, 21.487], [6.721, 8.144, 17.98], [9.036, 6.493, 12.498], [9.061, 8.155, 23.442], [1.594, 8.141, 17.724], [10.358, 2.904, 23.07], [2.447, 8.157, 21.969], [5.11, 2.905, 23.071], [6.582, 9.905, 21.679], [6.455, 1.226, 17.654], [6.238, 7.817, 15.805], [9.11, 6.404, 21.484], [9.122, 10.079, 19.33], [9.061, 1.157, 23.441], [10.358, 6.404, 23.069], [10.359, 9.904, 23.07], [7.695, 1.154, 21.966], [1.421, 4.833, 18.095], [2.75, 8.139, 19.798], [3.989, 2.9, 19.326], [1.258, 8.118, 15.881], [9.11, 9.903, 21.484], [3.812, 8.157, 23.445], [6.581, 4.533, 18.022], [2.758, 6.365, 17.782], [3.812, 4.661, 23.446], [2.446, 4.658, 21.97], [4.054, 6.39, 19.348], [2.402, 2.96, 18.096], [1.002, 4.655, 23.492], [3.812, 1.158, 23.444], [9.062, 4.656, 23.442], [1.333, 6.406, 21.681], [10.315, 4.425, 19.257], [9.112, 2.905, 21.483], [6.255, 8.154, 23.49], [2.794, 9.871, 17.77], [6.583, 2.904, 21.681], [6.256, 1.341, 15.7], [5.109, 9.904, 23.071], [1.51, 0.956, 18.03], [8.217, 8.189, 19.744], [6.254, 1.154, 23.492], [7.914, 6.45, 17.893], [1.332, 2.905, 21.682], [1.333, 9.907, 21.682], [7.696, 4.654, 21.966], [7.882, 1.166, 19.879], [2.445, 1.156, 21.97], [9.171, 6.262, 19.377], [0.281, 9.58, 18.378], [7.695, 8.155, 21.966], [4.062, 9.84, 19.331], [1.37, 1.466, 16.216], [5.176, 1.037, 19.267], [3.861, 9.906, 21.486], [5.109, 6.404, 23.07], [6.582, 6.404, 21.679], [3.861, 6.408, 21.486], [7.845, 4.634, 19.805], [7.781, 9.975, 17.843], [1.004, 8.155, 23.494], [7.848, 2.808, 17.8], [2.706, 1.07, 19.832], [9.046, 2.869, 19.402], [2.668, 3.662, 14.455], [10.304, 1.406, 19.036], [1.004, 1.154, 23.494], [2.661, 4.759, 19.859], [6.254, 4.654, 23.492], [5.361, 8.196, 19.468], [5.3, 9.714, 17.27], [3.653, 8.643, 14.57], [5.77, 9.97, 14.1], [9.01, 4.802, 15.665], [6.81, 4.895, 16.066], [1.798, 7.846, 14.253], [0.303, 6.722, 18.422], [5.282, 2.962, 17.728], [5.037, 9.168, 15.59], [4.221, 5.666, 15.128], [1.386, 3.004, 15.399], [4.626, 8.842, 13.051], [0.518, 8.313, 13.12], [8.316, 4.831, 12.099], [7.531, 7.207, 13.962], [5.604, 6.13, 15.904], [5.153, 4.649, 19.567], [5.382, 6.358, 17.704], [0.597, 4.243, 16.389]]}, "run_times": ["melt and quench of 2 cells with the learned potential PET-MAD, 64 runs (162 atoms): 2,179 to 6,500 s each on 4 vCPUs (AMD EPYC, Intel Xeon).", "r²SCAN relaxation, 127 runs (162 atoms): 92 to 948 s each on 16 vCPUs (AMD EPYC, Intel Xeon).", "HSE06 single point, 4 runs (162 atoms): 328 to 1,134 s each on 16 vCPUs (AMD EPYC, Intel Xeon)."]}